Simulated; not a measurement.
{"formula": "La2Ni15Cu2", "space_group": "R-3m", "property": "electric field gradients and quadrupole couplings", "method": {"name": "r²SCAN", "program": "our DFT code", "known_error": "In our tests on 74 crystals, none a known magnet or with a U, 83 quadrupole couplings lay typically 10% from the measured ones, but small ones can be far off, and in four salts with nearly degenerate d orbitals Fe's Mössbauer splittings were mostly 1.6 to 3 times too large."}, "notes": ["The gradients are for atoms at rest. Vzz is the tensor's principal value of largest size. A coupling is the size of eQVzz/h, for the isotope's tabulated quadrupole moment Q (Stone, IAEA, INDC(NDS)-0833, 2021). A site's number counts its element's sites in the structure's order.", "The gradients are those of the magnetic state, whose order, uneven filling of the orbitals or slight distortion can give a site a gradient or an asymmetry that the structure's symmetry forbids. Where it makes a site's atoms differ, the largest is given. An NQR line leaves out the hyperfine field of that order, which would split it.", "The remaining notes are on the crystal's structure and ground state.", "r²SCAN can give a metal moments that are too large, or that the real one lacks, and can choose the wrong order."], "caution": "Some of these results are doubtful; see the notes after them.", "structure": {"cell": {"a": 8.367, "c": 12.068}, "sites": [["La", "6c", 0, 0, 0.3434], ["Ni", "9d", 0.5, 0, 0.5], ["Ni", "18f", 0.2884, 0, 0], ["Ni", "18h", 0.1642, 0.8358, 0.1776], ["Cu", "6c", 0, 0, 0.0973]], "relaxed_in": "r²SCAN", "starting_structure": "a calculated one from the Alexandria database"}, "values": {"sites": {"La": {"Vzz_1e21_V_per_m2": 7.02, "asymmetry": 0.0, "isotope": "139La", "quadrupole_coupling_size_MHz": 35.0, "highest_NQR_line_MHz": 7.5}, "Ni1": {"Vzz_1e21_V_per_m2": 1.13, "asymmetry": 0.59, "isotope": "61Ni", "quadrupole_coupling_size_MHz": 4.41, "highest_NQR_line_MHz": 2.33}, "Ni2": {"Vzz_1e21_V_per_m2": 1.98, "asymmetry": 0.14, "isotope": "61Ni", "quadrupole_coupling_size_MHz": 7.77, "highest_NQR_line_MHz": 3.9}, "Ni3": {"Vzz_1e21_V_per_m2": -1.36, "asymmetry": 0.89, "isotope": "61Ni", "quadrupole_coupling_size_MHz": 5.33, "highest_NQR_line_MHz": 3.0}, "Cu": {"Vzz_1e21_V_per_m2": 3.05, "asymmetry": 0.0, "Vzz_axis": "along c (towards a neighbouring Cu)", "isotope": "63Cu", "quadrupole_coupling_size_MHz": 16.2, "highest_NQR_line_MHz": 8.11}}}, "ground_state": {"method": "r²SCAN", "program": "our DFT code", "energy_above_hull_meV_per_atom": 25, "magnetic_order": "ferromagnetic"}, "notes_on_the_results": {"notes": ["By Löwdin's projections, Cu's d orbitals hold 9.76 electrons, and dxy + dx²−y² − (dxz + dyz)/2 − dz² is −0.01, with z along the axis of Vzz. These counts move charge from anions to cations, so they compare only between sites with like neighbours, and to about 0.03 electron. A positive imbalance makes Vzz more positive, but uneven p orbitals, which aren't counted, often outweigh it.", "The gradient at Ni1, Ni2 and Ni3 is less sure than the known error says. In our repeats of gradients over 0.3 × 10²¹ V/m² that passed our other checks, our DFT code's and VASP's sizes differed by over a quarter at 17 of 48 sites of Ni and 12 of 44 of Ir, against 4% of all others.", "At La, Ni1, Ni2 and Ni3, a coarser mesh of k-points may change the gradient by up to a quarter, or by 0.04 × 10²¹ V/m² where it is small.", "Where the asymmetry is near 1, Vzz's sign and axis say little."]}, "run_times": {"this_property": ["Our DFT code, r²SCAN single point with electric field gradients, 2 runs (19 atoms, spin-polarised): 1.7 min (400 k-points) and 2.5 min (864 k-points) on 16 vCPUs (Intel Xeon).", "Our DFT code, r²SCAN single point (19 atoms, 400 k-points, spin-polarised): 61 s on 16 vCPUs (AMD EPYC).", "Together these used 84 vCPU-minutes."]}}